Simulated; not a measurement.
{"formula": "YAl3(BO3)4", "space_group": "R32", "property": "relaxed structure and ground state", "method": {"name": "r²SCANh", "program": "dft", "in_general": "The crystal is relaxed with density functional theory in a plane-wave PAW code, using r²SCANh, a hybrid of r²SCAN with a tenth of exact exchange, with spin. DFT starts from a learned potential's guess (PET-MAD or PET-OMat) where that lies near the starting structure, and from the starting structure too where the guess goes far. A few collinear magnetic orders are tried wherever a moment survives, and the relaxation keeps the starting symmetry unless such an order lowers it. All this is at 0 K, for perfectly ordered crystals, without zero-point energy, spin–orbit coupling, a Hubbard U or long-range dispersion forces. Here r²SCAN relaxes each crystal first and searches its magnetic orders. r²SCANh then relaxes it again on a coarser k-mesh, and its energy is corrected to the usual mesh by the change that r²SCAN shows between the two. That leaves an error of about 2 meV per atom in an insulator, and up to 20 in a metal. Where both functionals give a crystal no moments and a gap of over 0.15 eV, and r²SCAN shows that the coarser mesh displaces its structure, that is corrected in the same way."}, "structure": {"cell": {"a": 9.264, "c": 7.209}, "sites": [["Y", "3a", 0, 0, 0], ["Al", "9d", 0.444, 0, 0], ["B", "3b", 0, 0, 0.5], ["B", "9e", 0.5571, 0, 0.5], ["O", "9e", 0.1488, 0, 0.5], ["O", "9e", 0.4088, 0, 0.5], ["O", "18f", 0.0333, 0.816, 0.188]], "relaxed_in": "r²SCANh", "starting_structure": "a calculated one from the Materials Project", "before_relaxation": {"space_group": "R32", "cell": {"a": 9.365, "c": 7.312}, "sites": [["Y", "3a", 0, 0, 0], ["Al", "9d", 0.4448, 0, 0], ["B", "3b", 0, 0, 0.5], ["B", "9e", 0.5565, 0, 0.5], ["O", "9e", 0.1486, 0, 0.5], ["O", "9e", 0.4082, 0, 0.5], ["O", "18f", 0.0324, 0.8159, 0.1882]]}}, "values": {"volume_Å3_per_atom": 8.93, "density_g_per_cm3": 3.77, "formation_energy_eV_per_atom": -3.11, "band_gap_eV": 7.1, "least_direct_gap_eV": 7.16, "magnetic_order": "none"}, "notes_on_the_results": {"notes": ["Relaxed YAl₃(BO₃)₄: space group R32, 20 atoms in the primitive cell, 8.93 Å³ per atom, 3.77 g/cm³", "Neighbours: Y has 6 O at 2.32 Å [distorted YO₆ trigonal prism; 6 more O at 3.05 Å]. Al has 6 O (2 at 1.86, 2 at 1.91 and 2 at 1.92 Å) [AlO₆ octahedron, angles 78 to 98°]. B1 and B2 have 3 O at 1.36 to 1.38 Å. O1 and O2 have 1 B at 1.37 to 1.38 Å and 2 Al at 1.91 to 1.92 Å. O3 has 1 B at 1.36 Å, 1 Al at 1.86 Å (B–O–Al 134°) and 1 Y at 2.32 Å. The shortest Al–Al distance is 2.99 Å and Y–Al 3.63 Å.", "Formation energy: −3.110 eV per atom, from hcp Y (space group P6_3/mmc, ferromagnetic in the lowest state that our search found in r²SCANh, unlike the real metal; the moments lower it by about 75 meV per atom), fcc Al (space group Fm-3m), α-rhombohedral B (space group R-3m) and O₂ molecules.", "Magnetism: no moments.", "r²SCAN had relaxed the crystal to 8.99 Å³ per atom.", "Band gap (r²SCANh): 7.10 eV, indirect, from the zone-boundary point k = (0, 1, 0.5) to a point near k = (0.03, 0, 0.56). The least direct gap is 7.16 eV, at a point near k = (0.25, 0, 0.54). On this structure r²SCAN's gap is 6.12 eV, and its least direct gap is 6.18 eV. Here k is in the reciprocal axes of the conventional cell."]}, "run_times": {"this_calculation": ["r²SCAN single point, 4 runs (20 atoms): from 4 s (3×3×3 k-mesh) to 12 s (208 k-points) on 4 vCPUs (AMD EPYC), summing to 37 s.", "r²SCAN relaxation (20 atoms, 4×4×4 k-mesh, 6 steps): 11 s on 4 vCPUs (AMD EPYC).", "r²SCANh relaxation (20 atoms, 3×3×3 k-mesh, 5 steps): 17 s on 16 vCPUs (AMD EPYC).", "r²SCAN single point with band energies (20 atoms, 4×4×4 k-mesh, bands at 64 k-points): 22 s on 16 vCPUs (Intel Xeon).", "r²SCAN single point with band energies, 2 runs (20 atoms, 4×4×4 k-mesh): 8 s (bands at 12 k-points) and 12 s (bands at 46 k-points) on 4 vCPUs (AMD EPYC).", "r²SCANh single point with band energies (20 atoms, 28 k-points, bands at 4 k-points): 19 s on 16 vCPUs (Intel Xeon).", "Together these used 20 vCPU-minutes."]}}